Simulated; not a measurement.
{"series": "Permittivity and gap: a (111) superlattice of perovskite SrTiO₃ and CaTiO₃, stress-free", "what_changes": "the number of planes of each", "about": "These values are gathered from the members' own records, and the series may have further members that aren't given here. A pair of members is compared in the methods that have both. The methods disagree on it if two put it in opposite orders, each by more than any stated margin, and it's otherwise too close to tell if one is within that margin. Signs are counted likewise. A percentage is null where the mean size is within the margin. Agreement between methods doesn't show that they're right.", "quantities": [{"quantity": "1000 over the mean static permittivity", "methods_and_checks": [{"for": ["SrTiO₃ alone"], "about": "DFT in VASP at 0 K, in small ordered cells, from structures that the learned potential PET-MAD proposed. Each functional has its own relaxations. A ferroelectric cell's permittivity is that of one frozen domain. So a dopant or strain that makes it more polar can lower it here, and yet raise it at room temperature, by bringing the Curie point nearer. No such permittivity has a check against measurements. Of the checks against measurements that bear on such cells, r²SCAN+rVV10 passed 2 and missed 2, as the members' records say. Undoped SrTiO₃ is slightly ferroelectric here in r²SCAN+rVV10 and PBEsol, but not in the LDA, so a change that undoes this can raise its permittivity. The real crystal isn't polar even when cold, because of its ions' quantum motion, which is left out here."}, {"for": ["3 and 1", "1 and 1", "2 and 2", "1 and 3"], "about": "DFT in VASP at 0 K, in small ordered cells, from structures that the learned potential PET-MAD proposed. Each functional has its own relaxations. A ferroelectric cell's permittivity is that of one frozen domain. So a dopant or strain that makes it more polar can lower it here, and yet raise it at room temperature, by bringing the Curie point nearer. No such permittivity has a check against measurements. Of the checks against measurements that bear on such cells, r²SCAN+rVV10 passed 2 and missed 2, as the members' records say. None was of a superlattice. Undoped SrTiO₃ is slightly ferroelectric here in r²SCAN+rVV10 and PBEsol, but not in the LDA, so a change that undoes this can raise its permittivity. The real crystal isn't polar even when cold, because of its ions' quantum motion, which is left out here."}]}, {"quantity": "the gap, in eV", "methods_and_checks": [{"for": ["SrTiO₃ alone"], "about": "DFT in VASP at 0 K, in small ordered cells, from structures that the learned potential PET-MAD proposed. Each functional has its own relaxations, but for the hybrids and any G₀W₀, which are on the r²SCAN+rVV10 structures. Of the checks against measurements that bear on such cells, HSE06 passed 1 and missed none, as the members' records say."}, {"for": ["3 and 1", "1 and 1", "2 and 2", "1 and 3"], "about": "DFT in VASP at 0 K, in small ordered cells, from structures that the learned potential PET-MAD proposed. Each functional has its own relaxations, but for the hybrids and any G₀W₀, which are on the r²SCAN+rVV10 structures. Of the checks against measurements that bear on such cells, HSE06 passed 1 and missed none, as the members' records say. None was of a superlattice."}], "agreement": {"margin": 0.02, "all methods": {"on_each_pair's_order": {"agree": 7, "disagree": 2, "too_close_to_tell": 1}}}}, {"quantity": "1000 over the static permittivity normal to the layers", "methods_and_checks": ["DFT in VASP at 0 K, in small ordered cells, from structures that the learned potential PET-MAD proposed. Each functional has its own relaxations. A ferroelectric cell's permittivity is that of one frozen domain. So a dopant or strain that makes it more polar can lower it here, and yet raise it at room temperature, by bringing the Curie point nearer. No such permittivity has a check against measurements. Of the checks against measurements that bear on such cells, r²SCAN+rVV10 passed 2 and missed 2, as the members' records say. None was of a superlattice. Undoped SrTiO₃ is slightly ferroelectric here in r²SCAN+rVV10 and PBEsol, but not in the LDA, so a change that undoes this can raise its permittivity. The real crystal isn't polar even when cold, because of its ions' quantum motion, which is left out here."]}, {"quantity": "the permittivity between fields of ±1 MV/cm normal to the layers", "methods_and_checks": ["DFT in VASP at 0 K, in small ordered cells, from structures that the learned potential PET-MAD proposed. Each functional has its own relaxations. Of the checks against measurements that bear on such cells, r²SCAN+rVV10 passed none and missed 1, as the members' records say. None was of a superlattice."], "agreement": {"margin": 10.0, "all methods": {"on_each_pair's_order": {"agree": 5, "disagree": 0, "too_close_to_tell": 1}}}}]}